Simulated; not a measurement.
{"formula": "Tl3Fe2Cl8", "space_group": "P-1", "property": "magnetic ordering temperature, exchange couplings and magnons", "method": {"name": "r²SCAN linear response, with a classical Monte Carlo", "program": "The DFT code and UppASD 6.0.2"}, "notes": ["These values belong to the calculated collinear order, which may well not be the real one, and another order would have others.", "The spins are turned slightly, with all the electrons free to relax, and the energy is mapped on E = −Σ J e·e over pairs of unit vectors, so a positive J favours parallel spins.", "The response leaves out the U with which the crystal was relaxed.", "The model leaves out anisotropy, which can hold a collinear order against a small gain.", "The Curie–Weiss temperature is much rougher than an ordering temperature, and can have the wrong sign where couplings compete.", "A coupling's neighbours are the number of such pairs that an atom of its first site has, on average.", "An element's sites are numbered as they come in the structure.", "The values leave out spin–orbit coupling.", "The remaining notes are on the crystal's structure and ground state.", "r²SCAN+U+rVV10 can choose the wrong magnetic order, or give one to a crystal that really has none.", "With a U, an order of the d orbitals can distort a crystal far more than it really does."], "caution": "Some of these results are doubtful; see the notes after them.", "values": {"curie_temperature_K": null, "mean_field_temperature_K": null, "curie_weiss_temperature_K": -11, "model_keeps_the_order": false, "magnon_bandwidth_meV": null, "mean_spins_with_what_they_induce_μB": {"Fe": 4.5}, "chief_couplings": [{"pair": "Fe–Fe", "distance_Å": 4.95, "neighbours": 1, "J_meV": 0.51}, {"pair": "Fe–Fe", "distance_Å": 5.55, "neighbours": 1, "J_meV": 0.75}, {"pair": "Fe–Fe", "distance_Å": 6.98, "neighbours": 2, "J_meV": -0.61}, {"pair": "Fe–Fe", "distance_Å": 6.99, "neighbours": 2, "J_meV": -0.28}, {"pair": "Fe–Fe", "distance_Å": 7.03, "neighbours": 2, "J_meV": -0.43}, {"pair": "Fe–Fe", "distance_Å": 8.55, "neighbours": 1, "J_meV": 0.81}, {"pair": "Fe–Fe", "distance_Å": 8.55, "neighbours": 1, "J_meV": -0.29}, {"pair": "Fe–Fe", "distance_Å": 8.55, "neighbours": 1, "J_meV": 0.01}, {"pair": "Fe–Fe", "distance_Å": 9.58, "neighbours": 2, "J_meV": -0.39}]}, "structure": {"cell": {"a": 6.977, "b": 6.993, "c": 9.577, "alpha": 111.15, "beta": 90.01, "gamma": 119.58}, "sites": [["Tl", "1a", 0, 0, 0], ["Tl", "2i", 0.2017, 0.4041, 0.606], ["Fe", "2i", 0.4065, 0.8117, 0.2159], ["Cl", "2i", 0.2165, 0.5254, 0.3038], ["Cl", "2i", 0.2202, 0.9993, 0.6922], ["Cl", "2i", 0.3112, 0.0905, 0.3082], ["Cl", "2i", 0.3194, 0.6381, 0.9591]], "relaxed_in": "r²SCAN+U+rVV10 (U = 2.5 eV on Fe)", "starting_structure": "a calculated one from the Alexandria database"}, "ground_state": {"method": "r²SCAN+U+rVV10", "program": "dft", "energy_above_hull_meV_per_atom": 58, "magnetic_order": "ferromagnetic", "kind_of_order_is_decided_in_this_method": false}, "notes_on_the_results": {"notes": ["An oxide or a halide without a gap is often a false metal, whose couplings can be far from the real crystal's.", "In this calculation it is a metal. The moments on Cl4 (0.18 μB), Cl2 (0.17 μB), Cl3 (0.17 μB) and Cl1 (0.17 μB) count as induced, and not as spins. Induced moments are by Hirshfeld's partitioning.", "All of one atom's couplings add up to: Fe −2.89 meV. The model fades them out between 12 and 24 Å, and each sum is of the faded ones, though the chief couplings are given whole. Couplings that aren't listed change these sums markedly.", "Cooled in UppASD, the model ends in a spiral with a period of about 9.6 Å, 2.8 meV per spin below this order. In that state the Fe–Fe pairs at 6.98 Å that are parallel in this order have a mean cosine of −1.00, and the Fe–Fe pairs at 7.03 Å that are parallel in this order have a mean cosine of −0.87.", "In a classical Monte Carlo (UppASD) the cooled state orders at 4.5 K, against 10 K in mean field. Since that state isn't the collinear order that was calculated, neither of its temperatures is given as a value. Couplings from small turns may not hold so far from the calculated order, so they suggest only that turning some spins would lower it.", "The response is on a k-mesh of 245 points, with a smearing of 0.1 eV.", "A metal's distant couplings converge slowly. In our test on 142 metals of up to 16 atoms, by the force theorem, a k-mesh 1.5 times as fine, with the couplings faded out by 36 Å, changed the mean-field temperature by a median 1%. It changed those stiffnesses and magnon speeds that we would give as values by a median 3%, and one in ten by over 14%, and it reversed the order's stability against small turns in 9 of the metals.", "The remaining notes are on the crystal's structure and ground state.", "The crystal's relaxation began in space group R-3m with 13 atoms in the primitive cell, and didn't keep that symmetry.", "The magnetic order is undecided, since the lowest states are too close to rank with confidence.", "The crystal comes out as a metal with its U, which suits insulators: a U favours moments, and an order of charges or orbitals that would open a gap can be missed."]}, "run_times": {"this_property": ["r²SCAN single point (13 atoms, 48 k-points, spin-polarised, light settings): 29 s on 16 vCPUs (Intel Xeon).", "r²SCAN single point with exchange couplings (13 atoms, 245 k-points, spin-polarised): 4.1 min on 16 vCPUs (Intel Xeon).", "UppASD, classical Heisenberg Monte Carlo temperature scan with the model's ground state (2 spins and 299 couplings per cell, supercells of some thousands of spins): 2.8 min on 2 vCPUs (Intel Xeon).", "Together these used 79 vCPU-minutes."]}}